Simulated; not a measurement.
{"subject": "A step of wet etching: the Ge–Si bond of Ge(OH)₂F–SiH₃, attacked in water by OH⁻, with 3 further water molecules", "context": "The cluster is a free molecule that stands for one site of SiGe, with no lattice to hold it. The etchant is met in TMAH, KOH and ammonia baths. Clusters and etchants are crossed systematically, so this needn't be a workable etch, and one step's rate isn't a film's etch rate.", "cluster_smiles": "[OH][Ge:1]([OH])([F])[SiH3:2]", "etchant_smiles": "[OH-:3]", "numbered_atoms": "1 is the centre, 2 leaves it, and 3 or an atom like it attacks. Protons on N, O, S and halogens are free to move, so the names are of the starting forms.", "total_charge": -1, "method": {"search": "A learned potential (OrbMol-v2), with a correction for the solvent that we fitted to DFT, searched at random for the complexes, intermediates and saddles, with protons passing directly or by way of the other molecules. It kept only paths on which the named etchant breaks the named bond, though a water may bind the centre too, and which leave the cluster's other bonds whole. So an attack by another of the molecules, on another bond or on a capping group may be faster. Most of that search ran on a quicker network that we taught to copy the potential, which then refined the lowest. All structures are closed shells, so no path by way of radicals, or of the solid's own electrons and holes, was searched.", "structures_and_vibrations": "B3LYP-D4 in PySCF, in a C-PCM continuum of water with SMD's radii (but at least 2 Å for metals), then converged the lowest candidates, followed each saddle downhill to both its ends by relaxations in short steps, and gave the vibrations, by differences of its forces. Its basis is def2-SVP on H to F, and def2-TZVP on heavier atoms without the main groups' f functions, with diffuse functions on N, chalcogens and halogens. Every structure, vibration and energy here is from DFT or beyond. ", "energies": "Final energies are single points by PySCF, in the def2-TZVPD basis with density fitting, in SMD's continuum of water at 25 °C, with SMD18's radii for Br and I and at least 2 Å for each metal. Elements past Kr have def2's scalar-relativistic core potentials, and there is no other relativity, no spin–orbit coupling and no counterpoise correction. The second continuum is C-PCM, with 1.2 times the van der Waals radii (1.32 Å for H, and at least 2.4 Å for metals) and no surface tensions. The values in a vacuum are on the same structures. There most ions with two or more negative charges don't bind their last electrons, which only the basis holds in. CCSD(T) is a composite estimate of its basis limit in a vacuum, with ωB97M-V's solvation energy added: Hartree–Fock in quadruple zeta, MP2's correlation extrapolated from triple and quadruple zeta (both by PySCF), and Psi4's DLPNO-CCSD(T) less its local MP2 in triple zeta, with its normal cut-offs, but for a tight one on pairs and looser ones on triples. The bases are jun-cc-pV(n+d)Z for H, B to F and Al to Cl, cc-pwCVnZ for the d block, and aug-cc-pwCVnZ less its highest diffuse shell for the heavier p block, with core potentials from Cu on. The d block's outer cores and the heavier p block's d shells are correlated, and other cores are frozen. On 14 small reactions of ours, the local approximation was 0.014 eV (0.6% of their mean size) from canonical CCSD(T) on average, and at most 0.04 eV (3%), and bound every complex a little too weakly.", "charges_and_bond_orders": "Charges, Wiberg's bond orders (both in intrinsic atomic orbitals) and frontier levels are ωB97M-V's in SMD. Atoms are numbered by their lines in that point's own structure, and angles are in degrees.", "free_energies": "A free energy adds to each method's energy the zero-point and thermal terms of a rigid rotor and harmonic oscillator, with Grimme's free-rotor entropy for soft modes, at 1 mol/L. Each state is the lowest arrangement that was found for it, with no symmetry number or entropy of conformers, so values are for one bond. Changes of conformer and of hydrogen bonds, the moves of protons away from an intermediate's centre or within the reactants' and products' complexes, and a metal's uptake of water are all taken to be fast.", "barriers_and_rates": "The barrier is the largest rise in free energy along the path, from the separate reactants, their complex, or any intermediate that is reached before that rise's top. B3LYP-D4, with estimated thermal terms, judges which minima off the path are so reached. But where such a minimum seemed deep enough to raise the barrier, and its way in lay within about 30 kJ/mol of that top, ωB97M-V at 25 °C settles it for all methods. Every method's barrier is along the path that is lowest by ωB97M-V, which needn't be its own lowest. Rates are Eyring's, with no tunnelling or recrossing. The continuum is that of pure water at 25 °C at every temperature, which is a rough stand-in for a hot or concentrated bath, and its own entropy is counted in the energy. Bringing molecules together costs a gas's entropy here, so a barrier from the separate reactants probably grows too fast with temperature, by roughly 15 kJ/mol in 100 K, and these rates give no reliable activation energy."}, "known_errors": "These calculations missed their check against measurements, in every method. On 31 measured rates of molecules in water, ωB97M-V's barriers are 13 kJ/mol (17%) off on average, which is over a hundredfold in rate. It orders 49 of 53 clearly different pairs of molecules' rates rightly, but its differences are about as far off as the measured ones are large. Against 19 etch rates of Si, Ge and their compounds, each taken as one site's barrier, it's 27 kJ/mol (30%) off, and orders only 16 of 21 clear pairs rightly, so it doesn't predict selectivities. Its 22 activation energies are 30 kJ/mol (51%) too low on average. No molecule tested an oxidation, fluoride's attack on Si, or any bond of Si or Ge but Si–O, and nothing tested HfO₂, ZrO₂, a low-k film or any III–V compound but AlN. For bonds of Ge, ωB97M-V rightly makes SiGe slower than Si in TMAH, but with a barrier 40 kJ/mol (46%) too high. That of Ge in H₂O₂ is 57 (83%) too high, which wrongly makes it slower than Si there, though it really etches far faster. Water's own path also runs in such a bath, so a barrier above water's doesn't mean that this etchant slows the step. In our own tests, three new searches in place of the one, with an earlier and less thorough way of following them up, moved 102 barriers by 4 kJ/mol (6%) on average, 13 of them by over 10, and by at most 26. Converging and vibrating the structures again in a triple-zeta basis on every atom moved 21 smaller cases' barriers by 1.2 kJ/mol (1.4%) on average, and by at most 4. The forces leave out the grid's response. Adding it, on a finer grid, moved 34 structures' free energies by 0.3 kJ/mol on average (0.4% of a typical barrier), and by at most 3.", "separate_reactants": {"about": "The zero of every level is the cluster alone at 1 mol/L, and the etchant together with its waters at 1 mol/L, each in the continuum.", "cluster": {"centre": "Ge2", "centre's_charge": 1.39, "centre's_neighbours": [{"atoms": "Ge2–Si5", "group": "SiH₃, which leaves", "length_ang": 2.399, "bond_order": 0.9, "charge": 0.44}, {"atoms": "Ge2–O1", "group": "OH", "length_ang": 1.786, "bond_order": 0.79, "charge": -0.87, "hydrogen_bonds_accepted": 0, "angle_from_the_leaving_atom": 120}, {"atoms": "Ge2–O3", "group": "OH", "length_ang": 1.786, "bond_order": 0.79, "charge": -0.87, "hydrogen_bonds_accepted": 0, "angle_from_the_leaving_atom": 120}, {"atoms": "Ge2–F4", "group": "F", "length_ang": 1.798, "bond_order": 0.58, "charge": -0.6, "hydrogen_bonds_accepted": 0, "angle_from_the_leaving_atom": 108}], "highest_filled_eV": -10.649, "lowest_empty_eV": 0.698}, "etchant_with_its_waters": {"molecules": "OH⁻ + 3 H₂O", "highest_filled_eV": -9.85}}, "mechanism": "associative: the centre takes a new group, and the bond breaks afterwards", "lowest_path_found": [{"point": "the reactants' complex", "molecules": "GeSiH₄O₂F⁻ + 4 H₂O", "free_energy_at_25_C_kJ_per_mol": {"ωB97M-V": 0.4, "PBE0-D3(BJ)": -2.6, "r²SCAN-D4": -7.6, "LC-ωPBE-D3(BJ)": 4.9, "ωB97M-V in C-PCM": -9.4}, "energy_without_thermal_terms_by_ωB97M-V_kJ_per_mol": -73.5, "centre": "Ge2", "centre's_charge": 1.32, "centre's_neighbours": [{"atoms": "Ge2–Si5", "group": "SiH₃, which leaves", "length_ang": 2.394, "bond_order": 0.91, "charge": 0.4}, {"atoms": "Ge2–O1", "group": "OH", "length_ang": 1.803, "bond_order": 0.76, "charge": -0.92, "hydrogen_bonds_accepted": 0, "angle_from_the_leaving_atom": 109}, {"atoms": "Ge2–O3", "group": "O", "length_ang": 1.729, "bond_order": 1.01, "charge": -1.02, "hydrogen_bonds_accepted": 2, "angle_from_the_leaving_atom": 121}, {"atoms": "Ge2–F4", "group": "F", "length_ang": 1.828, "bond_order": 0.53, "charge": -0.63, "hydrogen_bonds_accepted": 0, "angle_from_the_leaving_atom": 105}]}, {"point": "saddle 1", "what": "Between the two ends of its descents, Ge2–O6 forms and H18 moves from O6 to O8.", "unstable_mode_per_cm": "869i", "that_mode_mostly_changes": ["O6–H18", "O8–H18"], "free_energy_at_25_C_kJ_per_mol": {"ωB97M-V": 17.5, "PBE0-D3(BJ)": 17.2, "r²SCAN-D4": 6.5, "LC-ωPBE-D3(BJ)": 22.7, "ωB97M-V in C-PCM": 3.2}, "energy_without_thermal_terms_by_ωB97M-V_kJ_per_mol": -48.1, "centre": "Ge2", "centre's_charge": 1.36, "centre's_neighbours": [{"atoms": "Ge2–Si5", "group": "SiH₃, which leaves", "length_ang": 2.383, "bond_order": 0.91, "charge": 0.43}, {"atoms": "Ge2–O1", "group": "OH", "length_ang": 1.799, "bond_order": 0.76, "charge": -0.87, "hydrogen_bonds_accepted": 1, "angle_from_the_leaving_atom": 119}, {"atoms": "Ge2–O3", "group": "OH", "length_ang": 1.783, "bond_order": 0.8, "charge": -0.91, "hydrogen_bonds_accepted": 0, "angle_from_the_leaving_atom": 122}, {"atoms": "Ge2–F4", "group": "F", "length_ang": 1.813, "bond_order": 0.56, "charge": -0.62, "hydrogen_bonds_accepted": 0, "angle_from_the_leaving_atom": 106}, {"atoms": "Ge2–O6", "group": "OH₂", "length_ang": 2.781, "bond_order": 0.1, "charge": -0.86, "hydrogen_bonds_accepted": 1, "angle_from_the_leaving_atom": 73}], "other_changing_bonds": [{"atoms": "O6–H18", "length_ang": 1.209, "bond_order": 0.43}, {"atoms": "O8–H18", "length_ang": 1.213, "bond_order": 0.43}]}, {"point": "intermediate 1", "what": "an adduct", "molecules": "GeSiH₆O₃F⁻ + 3 H₂O", "free_energy_at_25_C_kJ_per_mol": {"ωB97M-V": -29.0, "PBE0-D3(BJ)": -19.8, "r²SCAN-D4": -29.1, "LC-ωPBE-D3(BJ)": -20.7, "ωB97M-V in C-PCM": -33.8}, "energy_without_thermal_terms_by_ωB97M-V_kJ_per_mol": -107.1, "centre": "Ge2", "centre's_charge": 1.32, "centre's_neighbours": [{"atoms": "Ge2–Si5", "group": "SiH₃, which leaves", "length_ang": 2.385, "bond_order": 0.91, "charge": 0.41}, {"atoms": "Ge2–O1", "group": "OH", "length_ang": 1.834, "bond_order": 0.68, "charge": -0.86, "hydrogen_bonds_accepted": 1, "angle_from_the_leaving_atom": 122}, {"atoms": "Ge2–O3", "group": "OH", "length_ang": 1.868, "bond_order": 0.64, "charge": -0.94, "hydrogen_bonds_accepted": 0, "angle_from_the_leaving_atom": 100}, {"atoms": "Ge2–F4", "group": "F", "length_ang": 2.054, "bond_order": 0.32, "charge": -0.68, "hydrogen_bonds_accepted": 1, "angle_from_the_leaving_atom": 85}, {"atoms": "Ge2–O9", "group": "OH", "length_ang": 1.834, "bond_order": 0.68, "charge": -0.85, "hydrogen_bonds_accepted": 1, "angle_from_the_leaving_atom": 122}]}, {"point": "saddle 2", "what": "Between the two ends of its descents, Ge2–Si5 breaks and H10 moves from O1 to Si5.", "unstable_mode_per_cm": "70i", "that_mode_mostly_changes": ["Ge2–Si5", "Si5–H10"], "free_energy_at_25_C_kJ_per_mol": {"ωB97M-V": 88.4, "PBE0-D3(BJ)": 88.8, "r²SCAN-D4": 87.1, "LC-ωPBE-D3(BJ)": 103.6, "ωB97M-V in C-PCM": 76.2}, "energy_without_thermal_terms_by_ωB97M-V_kJ_per_mol": 29.8, "centre": "Ge2", "centre's_charge": 1.8, "centre's_neighbours": [{"atoms": "Ge2–Si5", "group": "SiH₃, which leaves", "length_ang": 3.495, "bond_order": 0.09, "charge": -0.27}, {"atoms": "Ge2–O1", "group": "OH", "length_ang": 1.784, "bond_order": 0.74, "charge": -0.82, "hydrogen_bonds_accepted": 2, "angle_from_the_leaving_atom": 68}, {"atoms": "Ge2–O3", "group": "OH", "length_ang": 1.77, "bond_order": 0.8, "charge": -0.85, "hydrogen_bonds_accepted": 0, "angle_from_the_leaving_atom": 77}, {"atoms": "Ge2–F4", "group": "F", "length_ang": 1.769, "bond_order": 0.61, "charge": -0.58, "hydrogen_bonds_accepted": 0, "angle_from_the_leaving_atom": 164}, {"atoms": "Ge2–O9", "group": "OH", "length_ang": 1.755, "bond_order": 0.83, "charge": -0.88, "hydrogen_bonds_accepted": 0, "angle_from_the_leaving_atom": 89}], "other_changing_bonds": [{"atoms": "Si5–H10", "length_ang": 2.345, "bond_order": 0.16}]}, {"point": "the products' complex", "molecules": "GeH₄O₄F⁻ + SiH₄ + 2 H₂O", "free_energy_at_25_C_kJ_per_mol": {"ωB97M-V": -61.7, "PBE0-D3(BJ)": -38.1, "r²SCAN-D4": -57.2, "LC-ωPBE-D3(BJ)": -50.7, "ωB97M-V in C-PCM": -68.3}, "energy_without_thermal_terms_by_ωB97M-V_kJ_per_mol": -128.6, "centre": "Ge2", "centre's_charge": 1.75, "centre's_neighbours": [{"atoms": "Ge2–Si5", "group": "SiH₄, which leaves", "length_ang": 4.574, "bond_order": 0, "charge": 0.57}, {"atoms": "Ge2–O1", "group": "OH", "length_ang": 1.806, "bond_order": 0.71, "charge": -0.89, "hydrogen_bonds_accepted": 0}, {"atoms": "Ge2–O3", "group": "OH", "length_ang": 1.81, "bond_order": 0.71, "charge": -0.9, "hydrogen_bonds_accepted": 0}, {"atoms": "Ge2–F4", "group": "F", "length_ang": 1.905, "bond_order": 0.45, "charge": -0.67, "hydrogen_bonds_accepted": 0}, {"atoms": "Ge2–O6", "group": "OH", "length_ang": 1.862, "bond_order": 0.6, "charge": -0.88, "hydrogen_bonds_accepted": 1}, {"atoms": "Ge2–O9", "group": "OH", "length_ang": 1.819, "bond_order": 0.68, "charge": -0.86, "hydrogen_bonds_accepted": 1}]}], "barrier": {"at_25_C_kJ_per_mol": {"ωB97M-V": 117.4, "PBE0-D3(BJ)": 108.6, "r²SCAN-D4": 116.3, "LC-ωPBE-D3(BJ)": 124.2, "ωB97M-V in C-PCM": 110.0}, "range_over_the_methods_kJ_per_mol": 15.6, "that_range_as_percent_of_ωB97M-V's_barrier": 13, "by_ωB97M-V_it_runs": "from intermediate 1 to saddle 2", "its_parts_by_ωB97M-V_kJ_per_mol": {"energy_in_a_vacuum": 128.3, "the_continuum": 8.6, "zero_point_energy": -13.4, "thermal_enthalpy": 2.3, "minus_T_times_entropy": -8.4}, "the_same_rise_by_the_structures'_B3LYP-D4_kJ_per_mol": 130.6}, "rates": [{"celsius": 25, "barrier_by_ωB97M-V_kJ_per_mol": 117.4, "log10_of_the_rate_per_second_with_1_mol_per_L_of_etchant": {"ωB97M-V": -7.8, "PBE0-D3(BJ)": -6.2, "r²SCAN-D4": -7.6, "LC-ωPBE-D3(BJ)": -9.0, "ωB97M-V in C-PCM": -6.5}, "log10_of_the_dilute_rate_constant_from_the_separate_reactants_by_ωB97M-V_L_per_mol_s": -2.7}, {"celsius": 80, "barrier_by_ωB97M-V_kJ_per_mol": 116.4, "log10_of_the_rate_per_second_with_1_mol_per_L_of_etchant": {"ωB97M-V": -4.3, "PBE0-D3(BJ)": -3.0, "r²SCAN-D4": -4.2, "LC-ωPBE-D3(BJ)": -5.3, "ωB97M-V in C-PCM": -3.2}}], "another_path": {"mechanism": "associative: the centre takes a new group, and the bond breaks afterwards", "points": ["the reactants' complex", "saddle 1", "intermediate 1", {"point": "saddle 3", "what": "Between the two ends of its descents, Ge2–Si5 breaks.", "unstable_mode_per_cm": "120i", "that_mode_mostly_changes": ["Ge2–Si5"], "free_energy_at_25_C_kJ_per_mol": {"ωB97M-V": 89.1, "PBE0-D3(BJ)": 88.1, "r²SCAN-D4": 86.9, "LC-ωPBE-D3(BJ)": 105.8, "ωB97M-V in C-PCM": 77.2}, "energy_without_thermal_terms_by_ωB97M-V_kJ_per_mol": 18.6, "centre": "Ge2", "centre's_charge": 1.77, "centre's_neighbours": [{"atoms": "Ge2–Si5", "group": "SiH₃, which leaves", "length_ang": 3.474, "bond_order": 0.14, "charge": -0.25}, {"atoms": "Ge2–O1", "group": "OH", "length_ang": 1.761, "bond_order": 0.82, "charge": -0.89, "hydrogen_bonds_accepted": 0, "angle_from_the_leaving_atom": 88}, {"atoms": "Ge2–O3", "group": "OH", "length_ang": 1.777, "bond_order": 0.79, "charge": -0.87, "hydrogen_bonds_accepted": 0, "angle_from_the_leaving_atom": 71}, {"atoms": "Ge2–F4", "group": "F", "length_ang": 1.783, "bond_order": 0.58, "charge": -0.6, "hydrogen_bonds_accepted": 0, "angle_from_the_leaving_atom": 168}, {"atoms": "Ge2–O9", "group": "OH", "length_ang": 1.773, "bond_order": 0.77, "charge": -0.85, "hydrogen_bonds_accepted": 1, "angle_from_the_leaving_atom": 84}]}, {"point": "intermediate 2", "what": "an intermediate with the bond broken and a new group on the centre", "molecules": "GeH₃O₃F + SiH₃⁻ + 3 H₂O", "free_energy_at_25_C_kJ_per_mol": {"ωB97M-V": 81.9, "PBE0-D3(BJ)": 79.9, "r²SCAN-D4": 75.4, "LC-ωPBE-D3(BJ)": 98.0, "ωB97M-V in C-PCM": 71.3}, "energy_without_thermal_terms_by_ωB97M-V_kJ_per_mol": 13.4, "centre": "Ge2", "centre's_charge": 1.82, "centre's_neighbours": [{"atoms": "Ge2–Si5", "group": "SiH₃, which leaves", "length_ang": 4.222, "bond_order": 0, "charge": -0.23}, {"atoms": "Ge2–O1", "group": "OH", "length_ang": 1.763, "bond_order": 0.8, "charge": -0.89, "hydrogen_bonds_accepted": 0, "angle_from_the_leaving_atom": 71}, {"atoms": "Ge2–O3", "group": "OH", "length_ang": 1.762, "bond_order": 0.81, "charge": -0.87, "hydrogen_bonds_accepted": 1, "angle_from_the_leaving_atom": 44}, {"atoms": "Ge2–F4", "group": "F", "length_ang": 1.763, "bond_order": 0.62, "charge": -0.58, "hydrogen_bonds_accepted": 0, "angle_from_the_leaving_atom": 123}, {"atoms": "Ge2–O7", "group": "OH", "length_ang": 1.767, "bond_order": 0.8, "charge": -0.89, "hydrogen_bonds_accepted": 0, "angle_from_the_leaving_atom": 132}]}, {"point": "saddle 4", "what": "Between the two ends of its descents, H11 moves from O3 to Si5.", "unstable_mode_per_cm": "773i", "that_mode_mostly_changes": ["Si5–H11", "O3–H11"], "free_energy_at_25_C_kJ_per_mol": {"ωB97M-V": 80.4, "PBE0-D3(BJ)": 76.1, "r²SCAN-D4": 67.5, "LC-ωPBE-D3(BJ)": 93.4, "ωB97M-V in C-PCM": 68.2}, "energy_without_thermal_terms_by_ωB97M-V_kJ_per_mol": 26.0, "note": "By ωB97M-V, with the thermal terms, it lies under a neighbouring minimum, and so is no barrier from that side.", "centre": "Ge2", "centre's_charge": 1.8, "centre's_neighbours": [{"atoms": "Ge2–Si5", "group": "SiH₃, which leaves", "length_ang": 4.135, "bond_order": 0, "charge": -0.1}, {"atoms": "Ge2–O1", "group": "OH", "length_ang": 1.769, "bond_order": 0.79, "charge": -0.9, "hydrogen_bonds_accepted": 0, "angle_from_the_leaving_atom": 76}, {"atoms": "Ge2–O3", "group": "OH", "length_ang": 1.747, "bond_order": 0.86, "charge": -0.91, "hydrogen_bonds_accepted": 1, "angle_from_the_leaving_atom": 42}, {"atoms": "Ge2–F4", "group": "F", "length_ang": 1.77, "bond_order": 0.61, "charge": -0.59, "hydrogen_bonds_accepted": 0, "angle_from_the_leaving_atom": 103}, {"atoms": "Ge2–O7", "group": "OH", "length_ang": 1.773, "bond_order": 0.79, "charge": -0.89, "hydrogen_bonds_accepted": 0, "angle_from_the_leaving_atom": 150}], "other_changing_bonds": [{"atoms": "O3–H11", "length_ang": 1.156, "bond_order": 0.47}, {"atoms": "Si5–H11", "length_ang": 1.926, "bond_order": 0.45}], "other_imaginary_modes_counted_as_real_per_cm": ["15i"]}, "the products' complex"], "barrier_at_25_C_kJ_per_mol": {"ωB97M-V": 118.2, "PBE0-D3(BJ)": 107.9, "r²SCAN-D4": 116.0, "LC-ωPBE-D3(BJ)": 126.4, "ωB97M-V in C-PCM": 110.9}}, "net_reaction": {"about": "That bond's reaction with the neutral reagent, between separate molecules in the continuum with no explicit water, each at 1 mol/L but for water, which is pure. Against eight measured equilibria, ωB97M-V's net reactions are 28 kJ/mol (109%) too favourable for the four in which HF replaces a borate's OH, and 6 (47%) off on average for the rest.", "smiles": "O + [OH][Ge]([OH])([F])[SiH3] >> [OH][Ge]([OH])([OH])[F] + [SiH4]", "free_energy_at_25_C_kJ_per_mol": {"ωB97M-V": -21.8, "PBE0-D3(BJ)": -9.7, "r²SCAN-D4": -20.4, "LC-ωPBE-D3(BJ)": -16.9, "CCSD(T)": -18.7, "ωB97M-V in C-PCM": -24.5}, "energy_without_thermal_terms_by_ωB97M-V_kJ_per_mol": -3.1}, "starts_in_the_search": 8035, "series": ["Ge–SiH₃, with OH or F on the centre, in which what changes is the number of F groups on the centre", "Ge(OH)₂F–SiH₃ with each etchant"], "structures_ang": {"the separate cluster": ["O 2.131 -0.605 -0.265", "Ge 0.575 0.256 -0.428", "O 1.147 1.914 -0.097", "F 0.268 0.257 -2.200", "Si -1.381 -0.589 0.675", "H 2.027 -1.571 -0.254", "H 0.423 2.560 -0.043", "H -1.614 -1.950 0.143", "H -1.088 -0.604 2.125", "H -2.489 0.333 0.343"], "the reactants' complex": ["O -0.991 1.737 -0.022", "Ge -0.542 0.543 1.252", "O 0.895 -0.344 0.885", "F -1.912 -0.661 1.126", "Si -0.825 1.565 3.398", "O 2.379 0.471 -1.119", "O -1.011 -1.647 -2.486", "O 0.563 -2.561 -0.471", "O 0.002 0.936 -2.462", "H -0.671 1.462 -0.921", "H 2.828 1.288 -0.859", "H 0.240 2.578 3.593", "H -0.722 0.513 4.438", "H -2.159 2.211 3.456", "H 1.837 0.196 -0.311", "H -0.790 -2.148 -3.285", "H -0.451 -2.046 -1.768", "H 0.113 -3.196 0.105", "H 0.672 -1.724 0.090", "H -0.365 0.023 -2.541", "H 0.910 0.802 -2.099"], "saddle 1": ["O 1.322 0.264 -1.277", "Ge 1.485 -0.351 0.405", "O 1.260 0.997 1.550", "F 3.297 -0.382 0.484", "Si 0.749 -2.559 0.916", "O -1.292 -0.343 0.275", "O 0.127 2.869 -1.224", "O -1.154 1.953 1.008", "O -1.011 -0.802 -2.275", "H 0.546 -0.139 -1.745", "H -1.273 -0.654 -1.313", "H 0.018 -3.088 -0.256", "H 1.938 -3.403 1.193", "H -0.115 -2.496 2.116", "H -1.846 -0.876 0.862", "H -0.415 2.689 -0.419", "H 0.636 2.037 -1.323", "H -1.324 0.801 0.668", "H -1.800 2.199 1.684", "H -1.502 -0.138 -2.781", "H 0.355 1.421 1.453"], "intermediate 1": ["O 1.154 0.817 -0.842", "Ge -0.352 -0.221 -0.972", "O 0.615 -1.762 -1.391", "F -1.336 1.475 -0.358", "Si -1.794 -0.116 -2.869", "O -0.270 2.277 2.015", "O 2.144 0.704 1.774", "O 0.989 -1.777 2.372", "O -0.912 -0.911 0.633", "H 0.877 1.743 -0.753", "H 1.259 -1.987 -0.701", "H -1.586 1.183 -3.555", "H -1.521 -1.222 -3.821", "H -3.200 -0.208 -2.402", "H -0.688 2.028 1.160", "H 1.917 0.707 0.816", "H 1.844 -0.185 2.072", "H 0.279 -1.539 1.723", "H 1.456 -2.525 1.970", "H 0.562 1.758 2.028", "H -1.438 -0.242 1.099"], "saddle 2": ["O -0.773 0.455 -0.028", "Ge -0.452 -1.067 0.845", "O -0.730 -1.101 2.592", "F -1.808 -2.058 0.291", "Si 1.537 1.560 2.010", "O -0.221 0.240 -2.751", "O 1.704 -1.601 -2.144", "O -3.427 1.303 -0.341", "O 1.013 -1.937 0.422", "H -0.108 1.082 0.408", "H -0.113 -0.498 3.048", "H 1.502 2.990 2.524", "H 3.031 1.438 1.763", "H 1.495 0.858 3.368", "H -0.457 0.406 -1.809", "H 1.539 -2.403 -2.663", "H 1.035 -0.943 -2.463", "H -3.665 0.999 -1.229", "H -2.497 1.011 -0.224", "H 0.121 1.086 -3.078", "H 1.273 -1.820 -0.539"], "the products' complex": ["O 0.622 1.775 0.387", "Ge 0.578 0.493 1.658", "O 0.845 0.915 3.398", "F 2.460 0.282 1.449", "Si 0.902 -0.322 -2.832", "O -1.263 0.743 1.780", "O -1.503 -2.003 -0.664", "O -2.609 0.606 -0.563", "O 0.396 -1.270 1.245", "H 1.532 1.873 0.069", "H 1.791 0.844 3.602", "H -0.270 0.535 -2.538", "H 0.472 -1.502 -3.623", "H 1.886 0.457 -3.625", "H -1.665 0.119 2.401", "H -1.972 -1.145 -0.751", "H -0.803 -1.800 -0.005", "H -2.094 1.122 -1.202", "H -2.116 0.706 0.296", "H 1.539 -0.771 -1.573", "H 1.273 -1.656 1.092"], "saddle 3": ["O -0.091 2.115 -1.426", "Ge -0.663 0.482 -1.753", "O -2.390 0.106 -1.567", "F -0.624 0.514 -3.536", "Si -1.421 0.220 1.626", "O 1.551 2.264 0.711", "O 2.859 0.014 -0.144", "O -0.359 -2.858 0.050", "O 0.535 -0.775 -1.394", "H 0.492 2.178 -0.618", "H -2.502 0.101 -0.582", "H -2.556 0.448 2.616", "H -0.374 1.068 2.342", "H -0.961 -1.131 2.181", "H 2.103 1.470 0.496", "H 3.055 -0.631 0.552", "H 2.052 -0.333 -0.595", "H -1.155 -3.270 -0.321", "H -0.676 -2.379 0.840", "H 0.963 1.960 1.426", "H 0.163 -1.561 -0.904"], "intermediate 2": ["O -0.021 1.063 2.240", "Ge -0.866 -0.445 1.891", "O 0.034 -1.591 0.900", "F -1.100 -1.164 3.484", "Si 2.837 -0.448 -0.136", "O -1.992 0.799 -1.174", "O -2.522 -0.238 1.312", "O -0.934 -1.635 -1.722", "O 0.223 2.189 -0.209", "H 0.120 1.560 1.385", "H 0.991 -1.251 0.641", "H 2.613 0.863 -0.896", "H 3.979 0.041 0.745", "H 3.678 -1.134 -1.207", "H -2.623 1.139 -1.827", "H -1.639 -0.054 -1.540", "H -2.503 0.167 0.408", "H -0.148 -1.631 -2.290", "H -0.580 -1.707 -0.805", "H 1.004 1.724 -0.562", "H -0.550 1.751 -0.637"], "saddle 4": ["O 0.141 1.261 1.849", "Ge -0.589 -0.346 1.733", "O 0.222 -1.462 0.660", "F -0.450 -0.935 3.397", "Si 3.221 -0.902 0.227", "O -2.456 0.629 -1.098", "O -2.345 -0.303 1.487", "O -0.813 -1.374 -1.872", "O -0.587 2.547 -0.426", "H -0.061 1.784 1.025", "H 1.350 -1.254 0.517", "H 3.567 0.278 -0.661", "H 4.062 -0.561 1.442", "H 4.102 -1.964 -0.404", "H -3.236 0.755 -1.658", "H -1.920 -0.097 -1.516", "H -2.543 0.023 0.573", "H -0.099 -1.069 -2.453", "H -0.396 -1.448 -0.975", "H 0.111 2.515 -1.098", "H -1.280 1.921 -0.749"]}, "run_times": ["search by a learned potential (OrbMol-v2) plus a model of solvation, 2 runs (11 to 21 atoms): 298 to 1,251 s each on 16 vCPUs (AMD EPYC).", "convergence of saddles, with the descents to their ends, by B3LYP-D4 in C-PCM water, in PySCF, 4 runs (21 atoms): 441 to 702 s each on 8 vCPUs (AMD EPYC, Intel Xeon).", "relaxation of the lowest candidates by B3LYP-D4 in C-PCM water, in PySCF, 4 runs (21 atoms): 202 to 457 s each on 8 vCPUs (AMD EPYC, Intel Xeon).", "vibrations by B3LYP-D4 in C-PCM water, in PySCF, 8 runs (21 atoms): 368 to 523 s each on 16 vCPUs (AMD EPYC, Intel Xeon).", "search by a learned potential (OrbMol-v2) plus a model of solvation, 4 runs (3 to 10 atoms): 10 to 182 s each on 4 vCPUs (AMD EPYC).", "relaxation of the lowest candidates by B3LYP-D4 in C-PCM water, in PySCF, 5 runs (3 to 11 atoms): 15 to 108 s each on 4 vCPUs (AMD EPYC, Intel Xeon).", "vibrations by B3LYP-D4 in C-PCM water, in PySCF, 5 runs (3 to 11 atoms): 7 to 150 s each on 4 vCPUs (AMD EPYC).", "def2-TZVPD single points in PySCF, in four functionals in SMD water, and in ωB97M-V also in C-PCM and a vacuum, 13 runs (3 to 21 atoms): 18 to 710 s each on 4 vCPUs (AMD EPYC, Intel Xeon)."]}